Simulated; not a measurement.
{"formula": "Sr5Nb5O16", "space_group": "Pmn2_1", "property": "band gap", "method": {"name": "HSE06, without phonons or spin–orbit coupling", "program": "dft", "known_error": "In our tests HSE06 closed several narrow gaps, of up to 0.3 eV, and an optical one of 0.75 eV. A zero can also be false where the real crystal has a lower symmetry."}, "notes": ["The calculation keeps the crystal's symmetry, so it could miss a gap that needs orbitals or charges to order, or atoms to pair."], "structure": {"cell": {"a": 3.995, "b": 32.805, "c": 5.686}, "sites": [["Sr", "2a", 0, 0.0294, 0], ["Sr", "2a", 0, 0.1636, 0.4835], ["Sr", "2a", 0, 0.2509, 0.9905], ["Sr", "2a", 0, 0.3404, 0.4961], ["Sr", "2a", 0, 0.4672, 0.9379], ["Nb", "2a", 0, 0.5731, 0.9639], ["Nb", "2a", 0, 0.66, 0.4878], ["Nb", "2a", 0, 0.7492, 0.9891], ["Nb", "2a", 0, 0.8386, 0.4895], ["Nb", "2a", 0, 0.9243, 0.9931], ["O", "2a", 0, 0.1651, 0.9907], ["O", "2a", 0, 0.2504, 0.4895], ["O", "2a", 0, 0.334, 0.9963], ["O", "2a", 0, 0.4191, 0.4892], ["O", "2a", 0, 0.5311, 0.185], ["O", "2a", 0, 0.5398, 0.7056], ["O", "2a", 0, 0.6197, 0.2552], ["O", "2a", 0, 0.6285, 0.7774], ["O", "2a", 0, 0.7034, 0.2221], ["O", "2a", 0, 0.7116, 0.7131], ["O", "2a", 0, 0.789, 0.2604], ["O", "2a", 0, 0.7954, 0.7548], ["O", "2a", 0, 0.8732, 0.209], ["O", "2a", 0, 0.8783, 0.7446], ["O", "2a", 0, 0.9614, 0.2396], ["O", "2a", 0, 0.9643, 0.7622]], "relaxed_in": "r²SCAN", "starting_structure": "a calculated one from the Materials Project"}, "values": {"band_gap_eV": 0.0}, "ground_state": {"method": "r²SCAN", "program": "dft", "energy_above_hull_meV_per_atom": 58, "band_gap_eV": 0.0, "magnetic_order": "none"}, "run_times": {"this_property": ["HSE06 single point with band energies (52 atoms, 18 k-points, bands at 9 k-points): 1.9 min on 32 vCPUs (Intel Xeon).", "HSE06 single point (52 atoms, 18 k-points): 62 s on 32 vCPUs (Intel Xeon).", "Together these used 95 vCPU-minutes."]}}